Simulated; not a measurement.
{"formula": "ZrS2", "space_group": "R-3m", "property": "point defect", "of": {"defect": "Al on Zr's site"}, "method": {"name": "HSE06 supercell at one k-point, with the atoms held where r²SCAN+rVV10 left them after a search in PBEsol, and corrected for its size", "program": "VASP 6.6.1, with our DFT code for the band gap and the permittivities, and pydefect 0.10.1 for the correction"}, "notes": ["Charges from +1 to −1 were calculated, in a supercell of 48 atoms whose images lie 9.7 Å apart. There, at one mean-value k-point, away from Γ, VASP relaxed nine defect structures with PBEsol, and then, with r²SCAN+rVV10, the best at each charge that the defect held. A relaxation stops, often at its first step in the second functional, once it is predicted to gain under 4 meV more in the first or 8 meV in the second, and that gain is counted. One that runs out of steps may have up to 50 meV left. The size correction (after Kumagai and Oba) uses a static permittivity of 6 to 43 by axis.", "This Al has no valence electron left to give once the defect's charge is −1, so at +1 the further holes are on the host's atoms. Only the nearest neighbours are listed, so longer bonds may be left out.", "The remaining notes are on the crystal's structure and ground state.", "The gap in r²SCAN+rVV10 is typically 20 to 30% too narrow, by our tests."], "structure": {"cell": {"a": 3.676, "c": 35.553}, "sites": [["Zr", "6c", 0, 0, 0.0824], ["S", "6c", 0, 0, 0.2104], ["S", "6c", 0, 0, 0.3752]], "relaxed_in": "r²SCAN+rVV10", "starting_structure": "a calculated one from the Alexandria database"}, "values": {"host_band_gap_eV": 1.63, "stable_charges": [1, -1], "transition_levels": [{"charges": "+1/-1", "above_valence_band_eV": 0.42, "below_conduction_band_eV": 1.21}]}, "ground_state": {"method": "r²SCAN+rVV10", "program": "our DFT code", "energy_above_hull_meV_per_atom": 0, "magnetic_order": "none"}, "notes_on_the_results": {"notes": ["VASP then ran HSE06 on three of the defect's structures and on the perfect cell, with the atoms held. Those are the states that were stable in r²SCAN or might become so, and the hybrid hasn't tested any other charge. The valence-band top is the perfect cell's highest level, moved by r²SCAN's step from its k-point to the true top, and the gap of 1.6 eV is HSE06's by our DFT code.", "As the Fermi level rises through the gap, the defect's charge goes from +1 to −1. (+1/−1) lies 0.42 eV above the valence-band top and 1.21 eV below the conduction-band bottom. It takes more than one electron at once (negative U), and there the charge 0 lies 0.25 eV higher.", "Counting from the valence-band top, the study from r²SCAN+rVV10's energies, in the same gap, has (+1/−1) at 0.29 eV.", "At a charge of −1, it has 6 S at 2.45 to 2.48 Å, where Zr had 6 S at 2.57 Å. At a charge of +1, it has 6 S at 2.27 to 2.58 Å, where Zr had 6 S at 2.57 Å, and lies 0.5 Å off the site, and 2 S atoms have moved 0.7 Å towards the defect's site, and two S have formed a bond of 2.20 Å."], "on_the_method": {"known_error": "Only two deep acceptors' levels were checked, which were 0.06 and 0.13 eV deeper than measured."}}, "run_times": {"this_property": ["Our DFT code, r²SCAN single point, 2 runs (6 atoms): 6 s (100 k-points) and 7 s (338 k-points) on 4 vCPUs (AMD EPYC).", "Our DFT code, r²SCAN single point with band energies, 3 runs (6 atoms, 100 k-points): from 5 s (bands at 8 k-points) to 9 s (bands at 61 k-points) on 4 vCPUs (AMD EPYC), summing to 20 s.", "Our DFT code, HSE06 single point with band energies, 2 runs (6 atoms, 121 k-points): 61 s (bands at 1 k-point) and 64 s (bands at 2 k-points) on 16 vCPUs (Intel Xeon).", "Our DFT code, r²SCAN single point with band energies (6 atoms, 128 k-points, bands at 4 k-points): 9 s on 4 vCPUs (Intel Xeon).", "Our DFT code, r²SCAN DFPT Γ-point phonons, permittivity and Born charges with their ground state (6 atoms, 121 k-points, 392-point k-mesh for the density and further k-points of its own for the field's response): 33 s on 16 vCPUs (Intel Xeon).", "pydefect, finite-size charge corrections, 17 runs: 2 to 3 s each on 4 vCPUs (Intel Xeon), summing to 39 s.", "Its runs, timed or not, include those on the perfect crystal, and the semilocal search for the defect's structures."]}}